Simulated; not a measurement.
{"formula": "RuO2", "space_group": "P4_2/mnm", "property": "relaxed structure and ground state", "method": {"name": "r²SCAN", "program": "VASP 6.6.1", "in_general": "The crystal is relaxed with density functional theory in VASP, a plane-wave PAW code, using r²SCAN, a meta-GGA functional, with spin. DFT starts from a learned potential's guess (PET-MAD or PET-OMat) where that lies near the starting structure, and from the starting structure too where the guess goes far. A few collinear magnetic orders are tried wherever a moment survives, and the relaxation keeps the starting symmetry unless such an order lowers it. All this is at 0 K, for perfectly ordered crystals, without zero-point energy, spin–orbit coupling, a Hubbard U or long-range dispersion forces. VASP gives the energies, forces and stresses, and our own optimiser moves the atoms and the cell, with the stress corrected for the finite cutoff.", "caveats": ["The ground state's runs didn't search the filling of the open d or f shell, so a state of lower energy, perhaps with a gap, may have been missed."]}, "structure": {"cell": {"a": 4.5, "c": 3.11}, "sites": [["Ru", "2a", 0, 0, 0], ["O", "4f", 0.304, 0.304, 0]], "relaxed_in": "r²SCAN", "starting_structure": "a measured one from the Crystallography Open Database", "before_relaxation": {"space_group": "P4_2/mnm", "cell": {"a": 4.492, "c": 3.107}, "sites": [["Ru", "2a", 0, 0, 0], ["O", "4f", 0.3058, 0.3058, 0]]}}, "values": {"volume_Å3_per_atom": 10.49, "density_g_per_cm3": 7.02, "formation_energy_eV_per_atom": -1.205, "cohesive_energy_eV_per_atom": 5.17, "band_gap_eV": 0.0, "magnetic_order": "antiferromagnetic", "net_spin_moment_μB_per_formula_unit": 0.0, "largest_atomic_spin_moment_μB": 0.76}, "measured": ["Measured at an unlisted temperature: a = 4.492 Å and c = 3.107 Å (Baur and Khan, Acta Crystallographica B, 1971; COD 9007541). The relaxed volume is 0.5% larger. In the measured cell, the relaxed fractional coordinates put every atom within 0.02 Å of its measured place."], "notes_on_the_results": {"notes": ["Relaxed RuO₂: space group P4_2/mnm, 6 atoms in the primitive cell, 10.49 Å³ per atom, 7.02 g/cm³", "Neighbours: Ru has 6 O (2 at 1.93 and 4 at 1.99 Å) [RuO₆ octahedron, angles 77 to 103°]. O has 3 Ru (1 at 1.93 and 2 at 1.99 Å). The shortest Ru–Ru distance is 3.11 Å.", "Formation energy: −1.205 eV per atom, from hcp Ru (space group P6_3/mmc) and O₂ molecules.", "Cohesive energy: 5.17 eV per atom, from free atoms. The elements' own are Ru 6.29, O 2.81. These all leave out spin–orbit coupling, which usually lowers a free atom's energy more than a bound one's, and so would probably lower the crystal's cohesive energy by up to about 0.06 eV per atom.", "Magnetism: antiferromagnetic, with no net moment. Spins are parallel out to 3.11 Å, and opposed in all of the Ru–Ru pairs at 3.54 Å and in none at 4.50 Å. The spins form alternating (100) layers, 2.2 Å apart. The moments within atomic spheres, whose radii are about 0.4 of each atom's shortest bond and so grow with it, are Ru ±0.76 μB.", "This is the lowest state found from nine collinear starts. On the structure relaxed from parallel spins, rougher runs with fewer k-points give the states these energies in meV per Ru, by the share of Ru–Ru pairs that are opposed: this order (none at 3.11 Å, all at 3.53 Å and none at 4.48 Å), −37; all at 3.11 Å, half at 3.53 Å and half at 4.48 Å (0.6 μB on Ru), −17.1; all at 3.11 Å, half at 3.53 Å and all at 4.48 Å, −11.4; all at 3.11 Å, half at 3.53 Å and none at 4.48 Å, −7.9; no moments, 0. With each relaxed and with the full k-points, this state lies 30 meV per Ru below the state without moments. The list leaves out further states, from 0.0 up.", "Band gap (r²SCAN): none, so it is a metal. The density of states at the Fermi level, averaged over about 0.1 eV, is 0.37 per eV per atom."]}, "run_times": {"this_calculation": ["VASP, r²SCAN single point, 11 runs: from 27 s (6 atoms, 192 k-points, light settings) to 6.5 min (12 atoms, 96 k-points, spin-polarised, light settings) on 4 vCPUs, summing to 29 min.", "VASP, r²SCAN single point (6 atoms, 700 k-points, spin-polarised): 62 s on 16 vCPUs (AMD EPYC).", "The learned potential PET-OMat, finite-difference Hessian to precondition DFT's relaxation, 6 runs: from 8 s to 12 s (both of those: 6 atoms) on 4 vCPUs (AMD EPYC), summing to 64 s.", "VASP, r²SCAN relaxation, 2 runs (6 atoms, 300 k-points, 2 steps): 86 s to 1.7 min each on 4 vCPUs.", "VASP, r²SCAN relaxation, 4 runs (spin-polarised): from 2.1 min (6 atoms, 700 k-points, 2 steps) to 8.3 min (12 atoms, 150 k-points, 5 steps) on 16 vCPUs (AMD EPYC), summing to 20 min.", "VASP, r²SCAN single point with band energies (6 atoms, 700 k-points, bands at 274 k-points, spin-polarised): 1.8 min on 16 vCPUs (AMD EPYC).", "Together these used 8.2 vCPU-hours."]}}